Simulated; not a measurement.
{"material": "amorphous SiO₂/largely crystalline HfO₂ with an oxide layer of 50% Ra and 50% Zr", "family": "dipole layers between amorphous silica and largely crystalline hafnia", "design": {"dopant": "Zr", "codopant": "Ra", "share": 50}, "added_cations_1e14_per_cm2": {"Ra": 3.63, "Zr": 3.63}, "method": "Learned potentials made this structure. NEP89 quenched the two films, and PET-MAD relaxed them, and then, with every mass set to 25 u, melted the middle of the stack at 5000 K, held it at 3200 K for 4.5 ps, cooled it to 1400 K in 9 ps and then to 100 K, and relaxed it. r²SCAN at 500 eV (PAW, Γ point, dipole correction) then relaxed it for up to 12 steps, towards 0.12 eV/Å. Atoms tagged 0 stayed where the potentials put them, and those tagged 2 moved as one body. The undoped stacks' and crystalline oxides' values were calculated beforehand in the DFT code, with the same PAW files. A threshold shift is the vacuum step of a blank, which is the same stack with a layer of HfO₂, less this stack's.", "check_against_measurements": "This method missed its check: for six elements, differences between mean shifts were 0.32 V off, where 0.25 was allowed and predicting no change gives 0.44. That supports a large change's direction, and not its size. The other quantities are unchecked. No measured shift was compared for Ra. No measured shift was compared for Zr.", "limits": "There is no silicon channel, gate metal or fixed charge, and the layer was put at the interface by hand. The potentials have no explicit long-range electrostatics. PET-MAD's energies favour large dipoles more than r²SCAN's do, so it probably exaggerates differences between layers. The slab's free faces can set its gap. The melt's height is fixed by an assumed volume for each oxide, which the added thickness mostly repeats.", "note": "This is one small glass. Its step scatters from glass to glass by 0.6 to 1.2 V, depending on the layer, so only the mean of many is a prediction. A state's shares are as the DFT code divides it among the atoms, and another division would give other shares.", "zero_of_the_shifts": "The blank only adds HfO₂ to HfO₂, which should shift nothing, yet its vacuum step lies 0.26 ± 0.05 V from that of the stack with no layer, for an unknown cause. So the zero of these shifts is unsure by about that much, and those from the blank were mostly more negative than the measured ones.", "threshold_shift_of_all_cells_V": {"mean": -0.737, "standard_error": 0.071, "cells": 128, "mean_from_the_stack_with_no_layer": -0.472}, "r2SCAN": {"vacuum_step_hafnia_less_silica_eV": -0.897, "slab_gap_eV": 4.103, "highest_filled_state_shares": {"Si": 0.0, "O": 0.95, "Hf": 0.04, "Zr": 0.0, "Ra": 0.0}, "lowest_empty_state_shares": {"Si": 0.0, "O": 0.4, "Hf": 0.57, "Zr": 0.03, "Ra": 0.0}, "threshold_shift_V": -1.078, "largest_force_left_eV_per_angstrom": 0.062, "dopants": {"Ra": {"effective_coordination_number": 7.1, "oxygen_bond_angstrom": 2.835, "share_of_its_oxygens_on_Si": 0.42, "share_of_its_oxygens_on_Hf": 0.65}, "Zr": {"effective_coordination_number": 5.53, "oxygen_bond_angstrom": 2.102, "share_of_its_oxygens_on_Si": 0.43, "share_of_its_oxygens_on_Hf": 0.57}}, "Si_O_Si_bridges": 41, "oxygens_on_one_Si": 14, "O_O_bonds": 0}, "structure_from_the_learned_potentials": {"cell_angstrom": [10.5, 10.5, 30.0], "elements": "Si Si O O O Si O Si Si O O Si O O Si O O O O O O Si O O Si Si Si Si O O O Si O O O O Si O Si O O O O O Si O O O Si O O Si O Si O O Si O O O Si O Si O O O O O Si O Si O O O O Hf O Hf O Hf O O Hf O Hf Hf O O Hf O O O Hf O Hf O Hf O O O Hf O Hf O Hf Hf O Hf O O O O O O O O O O O O Hf O O O O Hf Hf O O Hf O O O Hf Hf Hf O Hf O O Hf O O O Zr Ra O O O O Zr O O Zr O O O O Ra O Ra O Ra Zr", "tags": "01101100010001111011011010111101100111011111110010010011101000001100010021211111222212222112121221111122111221211121212122121212122221222111221111111111111111111111", "positions_angstrom": [[5.265, 9.789, 6.443], [7.468, 5.792, 9.522], [3.194, 8.582, 18.119], [4.364, 3.748, 6.848], [8.539, 5.261, 10.63], [0.933, 4.653, 13.006], [2.082, 4.79, 7.498], [4.171, 7.804, 8.456], [0.012, 1.104, 7.17], [3.404, 0.187, 12.872], [4.382, 6.175, 8.176], [0.307, 8.926, 6.178], [2.952, 1.602, 7.653], [2.253, 3.7, 12.862], [8.521, 9.256, 11.224], [5.641, 5.44, 12.906], [3.66, 6.313, 11.441], [5.263, 8.869, 7.82], [9.575, 2.782, 10.765], [9.425, 9.364, 12.592], [6.665, 4.502, 8.968], [3.61, 7.939, 11.437], [1.811, 2.937, 9.374], [0.81, 10.486, 6.281], [9.907, 0.27, 13.322], [8.231, 9.89, 6.415], [4.371, 9.36, 17.35], [6.16, 8.776, 13.116], [3.799, 10.048, 15.966], [1.244, 5.931, 13.994], [0.596, 0.721, 8.668], [5.149, 5.578, 11.385], [10.024, 0.133, 14.934], [3.448, 6.298, 5.807], [4.139, 8.991, 5.517], [7.102, 8.714, 11.793], [2.233, 10.465, 11.817], [7.02, 2.499, 10.9], [2.056, 1.378, 8.986], [8.781, 8.528, 16.428], [9.129, 8.293, 10.058], [2.799, 1.975, 14.812], [6.241, 6.431, 10.445], [4.808, 2.606, 13.456], [9.879, 4.361, 10.494], [0.844, 0.476, 12.526], [1.498, 8.148, 5.387], [10.365, 4.466, 8.974], [8.435, 1.741, 11.217], [6.758, 9.815, 5.756], [2.825, 8.132, 7.598], [6.013, 3.317, 9.877], [8.307, 6.558, 8.268], [2.994, 7.885, 5.99], [4.076, 8.334, 9.959], [2.542, 0.58, 10.333], [3.37, 3.224, 13.943], [8.932, 0.849, 6.807], [8.416, 0.26, 10.569], [9.318, 9.075, 5.489], [3.603, 5.219, 7.068], [0.397, 2.699, 7.059], [4.455, 2.186, 7.454], [5.073, 0.924, 6.617], [4.926, 4.092, 10.782], [0.472, 4.978, 11.496], [5.297, 2.321, 8.853], [10.45, 8.149, 7.596], [1.056, 3.74, 8.168], [4.645, 8.287, 12.653], [9.045, 8.014, 8.426], [8.076, 9.159, 7.848], [2.156, 5.747, 24.553], [1.769, 9.806, 20.868], [9.152, 5.747, 24.55], [7.12, 7.321, 16.269], [8.92, 5.951, 15.928], [3.783, 4.312, 19.777], [10.35, 8.899, 18.402], [7.597, 0.103, 20.489], [9.145, 2.937, 24.609], [2.151, 0.496, 24.559], [0.403, 1.788, 24.187], [0.407, 0.535, 22.604], [9.548, 2.965, 18.125], [9.158, 9.626, 23.09], [9.157, 0.498, 24.561], [0.402, 3.261, 22.801], [3.904, 7.037, 24.185], [6.214, 1.639, 20.398], [7.636, 6.792, 18.126], [5.654, 8.187, 24.612], [7.409, 3.342, 20.553], [5.649, 0.496, 24.546], [2.799, 6.578, 17.828], [7.412, 0.529, 22.603], [2.155, 4.374, 23.082], [4.57, 2.598, 18.919], [2.501, 1.686, 20.304], [9.322, 9.637, 20.95], [4.757, 6.092, 14.658], [5.696, 9.741, 20.937], [9.149, 4.372, 23.084], [7.39, 5.783, 22.603], [0.338, 5.144, 20.258], [4.308, 0.842, 20.327], [0.375, 3.103, 19.705], [5.647, 4.376, 23.086], [2.156, 2.939, 24.61], [1.495, 6.816, 19.521], [2.154, 8.189, 24.611], [7.486, 3.359, 18.56], [9.568, 6.917, 20.096], [7.578, 10.431, 18.487], [7.408, 8.507, 22.8], [9.974, 5.004, 18.353], [5.649, 5.744, 24.564], [8.827, 1.745, 20.508], [3.892, 0.527, 22.598], [2.59, 4.539, 18.144], [5.655, 9.618, 23.082], [5.646, 2.937, 24.61], [9.01, 4.453, 21.006], [3.905, 8.503, 22.793], [0.92, 6.683, 16.766], [3.899, 1.787, 24.179], [0.544, 1.233, 20.506], [3.901, 3.251, 22.785], [5.693, 4.353, 20.909], [7.403, 7.036, 24.187], [0.407, 8.507, 22.79], [0.408, 5.784, 22.598], [7.396, 3.257, 22.791], [9.594, 6.986, 17.924], [0.407, 7.04, 24.181], [2.156, 9.625, 23.084], [3.908, 5.78, 22.602], [0.45, 8.419, 20.237], [0.112, 3.254, 16.499], [2.179, 4.517, 20.98], [7.4, 1.79, 24.181], [9.159, 8.187, 24.613], [4.341, 6.082, 19.109], [8.321, 1.684, 16.85], [0.129, 5.09, 15.653], [6.382, 7.088, 20.283], [6.154, 10.263, 13.718], [3.675, 4.467, 14.923], [3.52, 7.005, 15.928], [2.224, 8.768, 11.726], [4.56, 0.78, 14.422], [6.16, 5.56, 15.845], [10.192, 4.029, 13.868], [6.34, 1.663, 17.85], [8.805, 1.428, 12.819], [5.619, 1.745, 16.078], [10.474, 0.989, 18.418], [6.416, 7.716, 14.324], [2.416, 2.036, 17.271], [5.735, 8.544, 17.073], [1.604, 8.521, 14.814], [4.733, 0.123, 18.414], [7.374, 3.451, 14.403], [9.247, 10.372, 17.092]]}, "structure_after_r2SCAN": {"cell_angstrom": [10.5, 10.5, 30.0], "elements": "Si Si O O O Si O Si Si O O Si O O Si O O O O O O Si O O Si Si Si Si O O O Si O O O O Si O Si O O O O O Si O O O Si O O Si O Si O O Si O O O Si O Si O O O O O Si O Si O O O O Hf O Hf O Hf O O Hf O Hf Hf O O Hf O O O Hf O Hf O Hf O O O Hf O Hf O Hf Hf O Hf O O O O O O O O O O O O Hf O O O O Hf Hf O O Hf O O O Hf Hf Hf O Hf O O Hf O O O Zr Ra O O O O Zr O O Zr O O O O Ra O Ra O Ra Zr", "tags": "01101100010001111011011010111101100111011111110010010011101000001100010021211111222212222112121221111122111221211121212122121212122221222111221111111111111111111111", "positions_angstrom": [[5.265, 9.789, 6.443], [7.462, 5.803, 9.5], [3.463, 9.037, 17.934], [4.364, 3.748, 6.848], [8.538, 5.326, 10.626], [1.106, 4.966, 12.865], [2.082, 4.79, 7.498], [4.171, 7.804, 8.456], [0.012, 1.104, 7.17], [3.561, 0.317, 12.768], [4.382, 6.175, 8.176], [0.307, 8.926, 6.178], [2.952, 1.602, 7.653], [2.408, 3.996, 12.687], [8.622, 9.35, 11.16], [5.804, 5.588, 12.812], [3.71, 6.383, 11.442], [5.263, 8.869, 7.82], [9.615, 2.911, 10.826], [9.512, 9.479, 12.53], [6.665, 4.502, 8.968], [3.668, 8.007, 11.438], [1.807, 2.934, 9.37], [0.81, 10.486, 6.281], [10.02, 0.394, 13.215], [8.231, 9.89, 6.415], [4.668, 9.795, 17.19], [6.269, 8.922, 12.997], [4.086, 10.446, 15.808], [1.463, 6.277, 13.782], [0.596, 0.721, 8.668], [5.193, 5.65, 11.338], [10.226, 0.324, 14.811], [3.448, 6.298, 5.807], [4.139, 8.991, 5.517], [7.184, 8.802, 11.657], [2.358, 10.551, 11.777], [7.054, 2.53, 10.868], [2.056, 1.378, 8.986], [8.929, 8.9, 16.356], [9.22, 8.348, 10.025], [2.979, 2.193, 14.567], [6.232, 6.503, 10.345], [4.961, 2.905, 13.26], [9.914, 4.474, 10.499], [0.954, 0.586, 12.422], [1.498, 8.148, 5.387], [10.365, 4.466, 8.974], [8.489, 1.823, 11.196], [6.758, 9.815, 5.756], [2.825, 8.132, 7.598], [6.009, 3.329, 9.878], [8.307, 6.558, 8.268], [2.994, 7.885, 5.99], [4.076, 8.372, 9.937], [2.635, 0.584, 10.265], [3.514, 3.49, 13.765], [8.932, 0.849, 6.807], [8.537, 0.36, 10.506], [9.318, 9.075, 5.489], [3.603, 5.219, 7.068], [0.397, 2.699, 7.059], [4.455, 2.186, 7.454], [5.073, 0.924, 6.617], [4.94, 4.156, 10.757], [0.546, 5.205, 11.364], [5.297, 2.321, 8.853], [10.45, 8.149, 7.596], [1.056, 3.74, 8.168], [4.75, 8.364, 12.605], [9.045, 8.014, 8.426], [8.076, 9.159, 7.848], [2.58, 6.33, 24.299], [2.179, 10.33, 20.6], [9.576, 6.33, 24.296], [7.319, 7.594, 16.183], [9.142, 6.329, 15.741], [4.162, 4.783, 19.526], [10.714, 9.345, 18.126], [7.994, 0.638, 20.247], [9.569, 3.521, 24.355], [2.574, 1.08, 24.305], [0.827, 2.372, 23.933], [0.83, 1.118, 22.35], [9.92, 3.377, 17.898], [9.582, 10.209, 22.836], [9.58, 1.081, 24.307], [0.826, 3.844, 22.547], [4.328, 7.62, 23.932], [6.62, 2.177, 20.13], [7.907, 7.089, 18.005], [6.077, 8.77, 24.359], [7.804, 3.895, 20.276], [6.073, 1.08, 24.292], [3.103, 7.027, 17.644], [7.835, 1.113, 22.349], [2.578, 4.958, 22.828], [4.979, 3.11, 18.647], [2.911, 2.225, 20.07], [9.767, 10.224, 20.689], [4.955, 6.294, 14.56], [6.094, 10.304, 20.71], [9.573, 4.955, 22.83], [7.814, 6.366, 22.349], [0.757, 5.605, 19.964], [4.706, 1.37, 20.076], [0.78, 3.57, 19.45], [6.07, 4.96, 22.832], [2.58, 3.522, 24.356], [1.895, 7.307, 19.357], [2.578, 8.772, 24.357], [7.87, 3.829, 18.292], [9.966, 7.428, 19.85], [7.898, 10.908, 18.268], [7.832, 9.09, 22.547], [10.314, 5.45, 18.108], [6.073, 6.328, 24.31], [9.207, 2.283, 20.22], [4.316, 1.111, 22.344], [2.827, 5.021, 18.029], [6.078, 10.202, 22.828], [6.07, 3.52, 24.356], [9.432, 4.963, 20.758], [4.329, 9.087, 22.539], [1.186, 7.131, 16.58], [4.322, 2.371, 23.925], [0.941, 1.721, 20.233], [4.325, 3.834, 22.531], [6.087, 4.885, 20.668], [7.827, 7.62, 23.933], [0.83, 9.09, 22.537], [0.832, 6.368, 22.344], [7.82, 3.84, 22.537], [9.847, 7.431, 17.74], [0.83, 7.624, 23.927], [2.579, 10.208, 22.83], [4.332, 6.364, 22.348], [0.854, 8.925, 19.96], [0.492, 3.682, 16.3], [2.584, 5.041, 20.76], [7.823, 2.374, 23.928], [9.583, 8.77, 24.359], [4.702, 6.527, 18.82], [8.668, 2.112, 16.61], [0.395, 5.524, 15.503], [6.63, 7.625, 20.121], [6.275, 10.436, 13.502], [3.779, 4.705, 14.807], [3.807, 7.363, 15.744], [2.307, 8.857, 11.747], [4.803, 1.111, 14.228], [6.341, 5.814, 15.777], [10.383, 4.375, 13.76], [6.7, 2.133, 17.596], [8.874, 1.522, 12.784], [5.936, 2.1, 15.83], [10.831, 1.416, 18.197], [6.603, 7.911, 14.212], [2.813, 2.498, 17.069], [5.997, 8.91, 16.964], [1.939, 8.917, 14.691], [5.05, 0.596, 18.194], [7.694, 3.84, 14.25], [9.551, 10.75, 16.889]]}, "run_times": ["melt and quench of 2 cells with the learned potential PET-MAD, 64 runs (164 atoms): 1,951 to 5,797 s each on 4 vCPUs (AMD EPYC, Intel Xeon).", "r²SCAN relaxation, 128 runs (164 atoms): 260 to 1,866 s each on 16 vCPUs (AMD EPYC, Intel Xeon).", "HSE06 single point, 4 runs (164 atoms): 632 to 1,075 s each on 16 vCPUs (AMD EPYC, Intel Xeon)."]}